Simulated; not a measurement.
{"formula": "AgAu2", "space_group": "Immm", "property": "electric field gradients and quadrupole couplings", "method": {"name": "r²SCAN", "program": "dft", "known_error": "These runs use's own PAW data, which differ from the ground state's."}, "notes": ["The gradients are for atoms at rest. Vzz is the tensor's principal value of largest size. A coupling is the size of eQVzz/h, for the isotope's tabulated quadrupole moment Q (Stone, IAEA, INDC(NDS)-0833, 2021).", "Spin–orbit coupling is left out, which can move the gradients at and beside Au. In our tests it moved some heavy elements' by next to nothing, and Bi's in Bi₂Se₃ by over half."], "caution": "Some of these results are doubtful; see the notes after them.", "structure": {"cell": {"a": 2.885, "b": 4.16, "c": 8.716}, "sites": [["Ag", "2a", 0, 0, 0], ["Au", "4i", 0, 0, 0.3339]], "relaxed_in": "r²SCAN", "starting_structure": "a calculated one from the Alexandria database"}, "values": {"sites": {"Ag": {"Vzz_1e21_V_per_m2": 2.34, "asymmetry": 0.41}, "Au": {"Vzz_1e21_V_per_m2": -2.53, "asymmetry": 0.57, "Vzz_axis": "along a (towards a neighbouring Au)", "isotope": "197Au", "quadrupole_coupling_size_MHz": 33.5, "highest_NQR_line_MHz": 17.7}}}, "ground_state": {"method": "r²SCAN", "program": "dft", "energy_above_hull_meV_per_atom": 4, "magnetic_order": "none"}, "notes_on_the_results": {"notes": ["At Au, a coarser mesh of k-points changes the gradient by 7%.", "By Löwdin's projections in the DFT code, Au's d orbitals hold 9.79 electrons, and dxy + dx²−y² − (dxz + dyz)/2 − dz² is +0.01, with z along the axis of Vzz. These counts move charge from anions to cations, so they compare only between sites with like neighbours, and to about 0.03 electron. A positive imbalance makes Vzz more positive, but uneven p orbitals, which aren't counted, often outweigh it.", "The gradient at Au is less sure than the known error says. Those of linear gold(I) were 11 to 38% too small, and those of square-planar gold(III) up to 1.9 mm/s off, most of all where the measured one is near zero.", "At Ag, a coarser mesh of k-points may change the gradient by up to a quarter, or by 0.04 × 10²¹ V/m² where it is small."]}, "run_times": {"this_property": ["r²SCAN single point with electric field gradients (3 atoms, 19,773 k-points): 1.7 min on 4 vCPUs (Intel Xeon).", "r²SCAN single point with electric field gradients on a coarser k-mesh as a check (3 atoms, 8,192 k-points): 88 s on 4 vCPUs (Intel Xeon).", "r²SCAN single point (3 atoms, 4,320 k-points): 24 s on 4 vCPUs (AMD EPYC).", "Together these used 14 vCPU-minutes."]}}